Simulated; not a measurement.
{"material": "amorphous Ga₀.₆Sc₀.₄O₁.₅ on GaN", "family": "amorphous insulators on GaN and silicon carbide", "design": {"channel": "GaN", "host": "Ga", "guest": "Sc", "share": 0.4, "nitrogen": 0}, "what": "one periodic stack of amorphous Ga₀.₆Sc₀.₄O₁.₅ and GaN(0001), with two interfaces", "formula": "Ga150Sc20H18N120O84", "method": "Quenched from the melt with the learned potential PET-MAD, and partly relaxed in r²SCAN with the channel's inner planes held. The barriers use this stack's line-up, HSE06 edges for the channel, and dielectric-dependent PBE0 edges for the vibrating glass. The channel is two mirrored halves, whose backs are capped with hydrogen and face each other across a gap.", "check_against_measurements": {"summary": "Barriers for holes were compared with 18 photoemission values from three groups, mostly of simple oxides on GaN. A change of insulator within one group's values was 0.63 eV off, against 1.03 eV for predicting no change, but among the metal oxides alone it was hardly better than predicting no change. Barriers for electrons failed the same check (1.6 eV off, no better than no change), and oxynitrides, the interface's own dipole and the other properties are unchecked.", "properties": {"barrier for holes": {"bar": "missed, with an error in a change of 0.63 eV, where 0.5 was allowed and predicting no change gives 1.03", "least_change_taken_as_resolved": "0.65 eV"}}, "failed": {"barrier for electrons": "an error in a change of 1.63 eV, against a bar of 0.50 and 1.60 for predicting no change"}}, "known_limit": "Against 12 measured cases on GaN and SiC, ten of this method's conduction edges were within about 0.8 eV, as often high as low. MgO's was about 3 eV too low, and that of an oxide of Al and Ti 1.5 eV too high. So a change in the barrier for electrons between insulators was no better than predicting none.", "caveats": ["By our own rule, a cell is partly crystallised if its cations' strongest Bragg peak is over half a perfect crystal's. Glassy ones have 0.15 to 0.4 of it, and some lie between.", "The hybrid's gaps of these glasses can miss those of real films by about 2 eV either way. Silica's is 9.9 eV against a measured 8.9 (Afanas'ev and Stesmans, 2000), and MgO's barriers on GaN are 2.3 eV for holes and 0.1 for electrons, against a measured 1.2 and 2.8 (Supardan and colleagues, 2019)."], "against_photoemission": "This very pair wasn't compared. In the check's Ga₂O₃ on GaN, the insulator's conduction edge over the channel's valence edge is 0.38 eV below one group's measured value, and the barrier for holes is within 0.1 eV of one group's measured value. This design may miss by another amount.", "quench_ps": 14.1, "partly_crystallised": false, "strongest_bragg_peak_of_the_cations": 0.299, "barriers_ev": {"electrons": 1.249, "holes": 0.948}, "r2scan_gap_at_one_k_point_ev": 2.401, "largest_force_left_ev_angstrom": 0.093, "structure_from_learned_potential": {"lattice_angstrom": [[9.567, 5.524, 0.0], [-9.567, 5.524, 0.0], [0.0, 0.0, 46.118]], "sites_fractional": [["Ga", 0.9958, 0.497, 0.6067], ["Ga", 0.1615, 0.8287, 0.6097], ["Ga", 0.0014, 0.9989, 0.6079], ["Ga", 0.1614, 0.3313, 0.6058], ["Ga", 0.3338, 0.6681, 0.6092], ["Ga", 0.33, 0.1647, 0.6076], ["Ga", 0.4956, 0.4935, 0.6083], ["Ga", 0.6627, 0.8307, 0.6071], ["Ga", 0.5, 0.9994, 0.6101], ["Ga", 0.6636, 0.3313, 0.6099], ["Ga", 0.8312, 0.6638, 0.6086], ["Ga", 0.8296, 0.1659, 0.6081], ["N", 0.1651, 0.6651, 0.5949], ["N", 0.3306, 0.996, 0.5958], ["N", 0.1654, 0.1647, 0.5933], ["N", 0.3318, 0.5002, 0.5949], ["N", 0.4982, 0.8341, 0.5943], ["N", 0.4975, 0.329, 0.5943], ["N", 0.6637, 0.6631, 0.5947], ["N", 0.8327, 0.999, 0.595], ["N", 0.6632, 0.1652, 0.595], ["N", 0.8286, 0.4976, 0.5943], ["N", 0.9974, 0.8302, 0.5946], ["N", 0.9939, 0.3305, 0.593], ["Ga", 0.1668, 0.6669, 0.5524], ["Ga", 0.3332, 0.9992, 0.5528], ["Ga", 0.1667, 0.1661, 0.5515], ["Ga", 0.3337, 0.5007, 0.5523], ["Ga", 0.4995, 0.8338, 0.5522], ["Ga", 0.5001, 0.3327, 0.5522], ["Ga", 0.6665, 0.6661, 0.5522], ["Ga", 0.8336, 0.0003, 0.5523], ["Ga", 0.6659, 0.1665, 0.5525], ["Ga", 0.8322, 0.4994, 0.5522], ["Ga", 0.9999, 0.8327, 0.5523], ["Ga", 0.9988, 0.3328, 0.5514], ["N", 0.0, 0.5, 0.5382], ["N", 0.1667, 0.8333, 0.5382], ["N", 0.0, 0.0, 0.5382], ["N", 0.1667, 0.3333, 0.5382], ["N", 0.3333, 0.6667, 0.5382], ["N", 0.3333, 0.1667, 0.5382], ["N", 0.5, 0.5, 0.5382], ["N", 0.6667, 0.8333, 0.5382], ["N", 0.5, 0.0, 0.5382], ["N", 0.6667, 0.3333, 0.5382], ["N", 0.8333, 0.6667, 0.5382], ["N", 0.8333, 0.1667, 0.5382], ["Ga", 0.0, 0.5, 0.4958], ["Ga", 0.1667, 0.8333, 0.4958], ["Ga", 0.0, 0.0, 0.4958], ["Ga", 0.1667, 0.3333, 0.4958], ["Ga", 0.3333, 0.6667, 0.4958], ["Ga", 0.3333, 0.1667, 0.4958], ["Ga", 0.5, 0.5, 0.4958], ["Ga", 0.6667, 0.8333, 0.4958], ["Ga", 0.5, 0.0, 0.4958], ["Ga", 0.6667, 0.3333, 0.4958], ["Ga", 0.8333, 0.6667, 0.4958], ["Ga", 0.8333, 0.1667, 0.4958], ["N", 0.1667, 0.6667, 0.4819], ["N", 0.3333, 1.0, 0.4819], ["N", 0.1667, 0.1667, 0.4819], ["N", 0.3333, 0.5, 0.4819], ["N", 0.5, 0.8333, 0.4819], ["N", 0.5, 0.3333, 0.4819], ["N", 0.6667, 0.6667, 0.4819], ["N", 0.8333, 1.0, 0.4819], ["N", 0.6667, 0.1667, 0.4819], ["N", 0.8333, 0.5, 0.4819], ["N", 0.0, 0.8333, 0.4819], ["N", 1.0, 0.3333, 0.4819], ["Ga", 0.1667, 0.6667, 0.4394], ["Ga", 0.3333, 1.0, 0.4394], ["Ga", 0.1667, 0.1667, 0.4394], ["Ga", 0.3333, 0.5, 0.4394], ["Ga", 0.5, 0.8333, 0.4394], ["Ga", 0.5, 0.3333, 0.4394], ["Ga", 0.6667, 0.6667, 0.4394], ["Ga", 0.8333, 1.0, 0.4394], ["Ga", 0.6667, 0.1667, 0.4394], ["Ga", 0.8333, 0.5, 0.4394], ["Ga", 0.0, 0.8333, 0.4394], ["Ga", 1.0, 0.3333, 0.4394], ["N", 0.0, 0.5, 0.4256], ["N", 0.1667, 0.8333, 0.4256], ["N", 0.0, 0.0, 0.4256], ["N", 0.1667, 0.3333, 0.4256], ["N", 0.3333, 0.6667, 0.4256], ["N", 0.3333, 0.1667, 0.4256], ["N", 0.5, 0.5, 0.4256], ["N", 0.6667, 0.8333, 0.4256], ["N", 0.5, 0.0, 0.4256], ["N", 0.6667, 0.3333, 0.4256], ["N", 0.8333, 0.6667, 0.4256], ["N", 0.8333, 0.1667, 0.4256], ["Ga", 0.0, 0.5, 0.3831], ["Ga", 0.1667, 0.8333, 0.3831], ["Ga", 0.0, 0.0, 0.3831], ["Ga", 0.1667, 0.3333, 0.3831], ["Ga", 0.3333, 0.6667, 0.3831], ["Ga", 0.3333, 0.1667, 0.3831], ["Ga", 0.5, 0.5, 0.3831], ["Ga", 0.6667, 0.8333, 0.3831], ["Ga", 0.5, 0.0, 0.3831], ["Ga", 0.6667, 0.3333, 0.3831], ["Ga", 0.8333, 0.6667, 0.3831], ["Ga", 0.8333, 0.1667, 0.3831], ["N", 0.1667, 0.6667, 0.3692], ["N", 0.3333, 1.0, 0.3692], ["N", 0.1667, 0.1667, 0.3692], ["N", 0.3333, 0.5, 0.3692], ["N", 0.5, 0.8333, 0.3692], ["N", 0.5, 0.3333, 0.3692], ["N", 0.6667, 0.6667, 0.3692], ["N", 0.8333, 1.0, 0.3692], ["N", 0.6667, 0.1667, 0.3692], ["N", 0.8333, 0.5, 0.3692], ["N", 0.0, 0.8333, 0.3692], ["N", 1.0, 0.3333, 0.3692], ["H", 0.3333, 1.0, 0.3471], ["H", 0.1667, 0.1667, 0.3471], ["H", 0.3333, 0.5, 0.3471], ["H", 0.5, 0.8333, 0.3471], ["H", 0.6667, 0.6667, 0.3471], ["H", 0.6667, 0.1667, 0.3471], ["H", 0.8333, 0.5, 0.3471], ["H", 0.0, 0.8333, 0.3471], ["H", 1.0, 0.3333, 0.3471], ["Ga", 0.0043, 0.501, 0.0004], ["Ga", 0.1645, 0.8285, 0.0009], ["Ga", 1.0, 0.9949, 0.9983], ["Ga", 0.1684, 0.3325, 0.0013], ["Ga", 0.3331, 0.6673, 0.9987], ["Ga", 0.33, 0.1631, 0.0004], ["Ga", 0.503, 0.5031, 0.0017], ["Ga", 0.6675, 0.8352, 0.0003], ["Ga", 0.4934, 0.9947, 0.9961], ["Ga", 0.6661, 0.3309, 0.0061], ["Ga", 0.8312, 0.6657, 0.0009], ["Ga", 0.8382, 0.1639, 0.9989], ["N", 0.168, 0.6648, 0.015], ["N", 0.3329, 0.9985, 0.0132], ["N", 0.1644, 0.1627, 0.0139], ["N", 0.3352, 0.5018, 0.0141], ["N", 0.5006, 0.8356, 0.013], ["N", 0.4993, 0.3318, 0.0144], ["N", 0.6671, 0.6685, 0.0147], ["N", 0.8351, 0.9982, 0.0139], ["N", 0.6657, 0.1619, 0.0115], ["N", 0.8337, 0.4983, 0.0136], ["N", 0.9984, 0.83, 0.0145], ["N", 0.0, 0.332, 0.0141], ["Ga", 0.1675, 0.6667, 0.0565], ["Ga", 0.3337, 0.9995, 0.0558], ["Ga", 0.1656, 0.1654, 0.0562], ["Ga", 0.3333, 0.501, 0.0563], ["Ga", 0.4998, 0.8335, 0.0555], ["Ga", 0.4985, 0.3331, 0.0572], ["Ga", 0.667, 0.6676, 0.0567], ["Ga", 0.8341, 0.9995, 0.056], ["Ga", 0.6664, 0.1635, 0.056], ["Ga", 0.8352, 0.5015, 0.0569], ["Ga", 0.0003, 0.8338, 0.0563], ["Ga", 1.0, 0.3331, 0.0562], ["N", 0.0, 0.5, 0.0702], ["N", 0.1667, 0.8333, 0.0702], ["N", 0.0, 0.0, 0.0702], ["N", 0.1667, 0.3333, 0.0702], ["N", 0.3333, 0.6667, 0.0702], ["N", 0.3333, 0.1667, 0.0702], ["N", 0.5, 0.5, 0.0702], ["N", 0.6667, 0.8333, 0.0702], ["N", 0.5, 0.0, 0.0702], ["N", 0.6667, 0.3333, 0.0702], ["N", 0.8333, 0.6667, 0.0702], ["N", 0.8333, 0.1667, 0.0702], ["Ga", 0.0, 0.5, 0.1126], ["Ga", 0.1667, 0.8333, 0.1126], ["Ga", 0.0, 0.0, 0.1126], ["Ga", 0.1667, 0.3333, 0.1126], ["Ga", 0.3333, 0.6667, 0.1126], ["Ga", 0.3333, 0.1667, 0.1126], ["Ga", 0.5, 0.5, 0.1126], ["Ga", 0.6667, 0.8333, 0.1126], ["Ga", 0.5, 0.0, 0.1126], ["Ga", 0.6667, 0.3333, 0.1126], ["Ga", 0.8333, 0.6667, 0.1126], ["Ga", 0.8333, 0.1667, 0.1126], ["N", 0.1667, 0.6667, 0.1265], ["N", 0.3333, 1.0, 0.1265], ["N", 0.1667, 0.1667, 0.1265], ["N", 0.3333, 0.5, 0.1265], ["N", 0.5, 0.8333, 0.1265], ["N", 0.5, 0.3333, 0.1265], ["N", 0.6667, 0.6667, 0.1265], ["N", 0.8333, 1.0, 0.1265], ["N", 0.6667, 0.1667, 0.1265], ["N", 0.8333, 0.5, 0.1265], ["N", 0.0, 0.8333, 0.1265], ["N", 1.0, 0.3333, 0.1265], ["Ga", 0.1667, 0.6667, 0.1689], ["Ga", 0.3333, 1.0, 0.1689], ["Ga", 0.1667, 0.1667, 0.1689], ["Ga", 0.3333, 0.5, 0.1689], ["Ga", 0.5, 0.8333, 0.1689], ["Ga", 0.5, 0.3333, 0.1689], ["Ga", 0.6667, 0.6667, 0.1689], ["Ga", 0.8333, 1.0, 0.1689], ["Ga", 0.6667, 0.1667, 0.1689], ["Ga", 0.8333, 0.5, 0.1689], ["Ga", 0.0, 0.8333, 0.1689], ["Ga", 1.0, 0.3333, 0.1689], ["N", 0.0, 0.5, 0.1828], ["N", 0.1667, 0.8333, 0.1828], ["N", 0.0, 0.0, 0.1828], ["N", 0.1667, 0.3333, 0.1828], ["N", 0.3333, 0.6667, 0.1828], ["N", 0.3333, 0.1667, 0.1828], ["N", 0.5, 0.5, 0.1828], ["N", 0.6667, 0.8333, 0.1828], ["N", 0.5, 0.0, 0.1828], ["N", 0.6667, 0.3333, 0.1828], ["N", 0.8333, 0.6667, 0.1828], ["N", 0.8333, 0.1667, 0.1828], ["Ga", 0.0, 0.5, 0.2253], ["Ga", 0.1667, 0.8333, 0.2253], ["Ga", 0.0, 0.0, 0.2253], ["Ga", 0.1667, 0.3333, 0.2253], ["Ga", 0.3333, 0.6667, 0.2253], ["Ga", 0.3333, 0.1667, 0.2253], ["Ga", 0.5, 0.5, 0.2253], ["Ga", 0.6667, 0.8333, 0.2253], ["Ga", 0.5, 0.0, 0.2253], ["Ga", 0.6667, 0.3333, 0.2253], ["Ga", 0.8333, 0.6667, 0.2253], ["Ga", 0.8333, 0.1667, 0.2253], ["N", 0.1667, 0.6667, 0.2391], ["N", 0.3333, 1.0, 0.2391], ["N", 0.1667, 0.1667, 0.2391], ["N", 0.3333, 0.5, 0.2391], ["N", 0.5, 0.8333, 0.2391], ["N", 0.5, 0.3333, 0.2391], ["N", 0.6667, 0.6667, 0.2391], ["N", 0.8333, 1.0, 0.2391], ["N", 0.6667, 0.1667, 0.2391], ["N", 0.8333, 0.5, 0.2391], ["N", 0.0, 0.8333, 0.2391], ["N", 1.0, 0.3333, 0.2391], ["H", 0.3333, 1.0, 0.2613], ["H", 0.1667, 0.1667, 0.2613], ["H", 0.3333, 0.5, 0.2613], ["H", 0.5, 0.8333, 0.2613], ["H", 0.6667, 0.6667, 0.2613], ["H", 0.6667, 0.1667, 0.2613], ["H", 0.8333, 0.5, 0.2613], ["H", 0.0, 0.8333, 0.2613], ["H", 1.0, 0.3333, 0.2613], ["O", 0.6766, 0.6792, 0.8557], ["O", 0.8845, 0.3169, 0.9049], ["O", 0.2207, 0.875, 0.8246], ["O", 0.2704, 0.0186, 0.9068], ["O", 0.2346, 0.6339, 0.7183], ["O", 0.6749, 0.9775, 0.6947], ["O", 0.0203, 0.155, 0.9092], ["Ga", 0.841, 0.4107, 0.8015], ["Ga", 0.1535, 0.682, 0.8212], ["O", 0.0395, 0.3839, 0.7498], ["Ga", 0.6684, 0.6745, 0.9419], ["O", 0.9882, 0.9625, 0.9588], ["Ga", 0.1658, 0.6602, 0.9391], ["O", 0.1589, 0.6495, 0.8595], ["O", 0.7165, 0.4545, 0.82], ["O", 0.8224, 0.1628, 0.6492], ["Ga", 0.9844, 0.802, 0.6772], ["O", 0.2589, 0.6298, 0.7974], ["O", 0.6244, 0.1342, 0.7351], ["Sc", 0.5236, 0.4998, 0.8872], ["Ga", 0.8318, 0.7153, 0.8813], ["Ga", 0.2939, 0.8137, 0.7336], ["Ga", 0.821, 0.4836, 0.67], ["Ga", 0.1458, 0.4417, 0.783], ["O", 0.0117, 0.999, 0.6484], ["Sc", 0.0008, 0.5151, 0.7269], ["O", 0.6289, 0.1972, 0.8639], ["Sc", 0.6616, 0.1589, 0.6861], ["O", 0.1891, 0.3392, 0.9615], ["O", 0.8319, 0.5392, 0.7515], ["O", 0.8215, 0.8193, 0.6911], ["O", 0.342, 0.6931, 0.6489], ["O", 0.5165, 0.6998, 0.696], ["O", 0.1505, 0.8233, 0.6504], ["Ga", 0.5471, 0.7409, 0.8495], ["Sc", 0.4987, 0.8264, 0.9302], ["Ga", 0.351, 0.3532, 0.947], ["Sc", 0.7075, 0.8467, 0.7284], ["Ga", 0.1097, 0.9884, 0.7399], ["O", 0.3165, 0.1646, 0.6483], ["O", 0.8431, 0.8115, 0.9154], ["O", 0.3455, 0.3384, 0.9078], ["Sc", 0.1484, 0.3112, 0.7215], ["O", 0.3805, 0.1675, 0.8003], ["O", 0.9791, 0.3623, 0.808], ["Ga", 0.643, 0.0786, 0.7723], ["Ga", 0.9701, 0.2489, 0.8816], ["O", 0.5151, 0.5029, 0.9615], ["Ga", 0.6642, 0.5106, 0.7356], ["O", 0.1628, 0.5024, 0.9142], ["O", 0.0209, 0.5002, 0.9609], ["O", 0.6215, 0.6501, 0.743], ["O", 0.5051, 0.483, 0.648], ["Ga", 0.9831, 0.7983, 0.9423], ["Sc", 0.6467, 0.653, 0.6712], ["Ga", 0.4695, 0.3343, 0.6747], ["O", 0.6479, 0.4864, 0.6947], ["O", 0.2993, 0.3065, 0.6918], ["O", 0.1383, 0.8012, 0.9619], ["O", 0.4724, 0.3513, 0.8566], ["Sc", 0.8469, 0.0024, 0.9329], ["O", 0.4592, 0.4489, 0.805], ["O", 0.5268, 0.8866, 0.8563], ["O", 0.9795, 0.6339, 0.6911], ["Sc", 0.7148, 0.3384, 0.8972], ["O", 0.6553, 0.827, 0.6473], ["Ga", 0.4008, 0.6191, 0.7283], ["O", 0.1004, 0.4402, 0.6924], ["O", 0.7234, 0.5304, 0.8943], ["O", 0.109, 0.9209, 0.7801], ["Sc", 0.1747, 0.6411, 0.6751], ["O", 0.5426, 0.6623, 0.9136], ["Ga", 0.1578, 0.1803, 0.6664], ["O", 0.4666, 0.9514, 0.791], ["O", 0.6676, 0.8336, 0.9594], ["Sc", 0.3464, 0.3124, 0.7734], ["Sc", 0.6553, 0.5997, 0.8125], ["Ga", 0.9957, 0.216, 0.8243], ["O", 0.4722, 0.9868, 0.9558], ["O", 0.1177, 0.327, 0.8562], ["O", 0.1322, 0.9494, 0.6999], ["O", 0.1864, 0.176, 0.7458], ["O", 0.8293, 0.3447, 0.6944], ["O", 0.1032, 0.7206, 0.7467], ["Ga", 0.9657, 0.7131, 0.7726], ["Sc", 0.5529, 0.2619, 0.8288], ["O", 0.8458, 0.131, 0.8541], ["Sc", 0.8404, 0.9964, 0.6705], ["O", 0.6795, 0.9863, 0.9085], ["O", 0.45, 0.7842, 0.7489], ["O", 0.9131, 0.9167, 0.744], ["O", 0.9867, 0.4838, 0.6466], ["Ga", 0.8601, 0.9286, 0.7818], ["O", 0.6637, 0.3344, 0.65], ["O", 0.3113, 0.4575, 0.7491], ["O", 0.1907, 0.1271, 0.8516], ["O", 0.6892, 0.2288, 0.7963], ["O", 0.0006, 0.8224, 0.8627], ["O", 0.3332, 0.6917, 0.9594], ["O", 0.4765, 0.1776, 0.6934], ["O", 0.0038, 0.1597, 0.6918], ["O", 0.8137, 0.6597, 0.9609], ["Ga", 0.3091, 0.9831, 0.7898], ["O", 0.0443, 0.7114, 0.9138], ["O", 0.9609, 0.0402, 0.8119], ["O", 0.8719, 0.1608, 0.9601], ["O", 0.8307, 0.6569, 0.6494], ["O", 0.3408, 0.1843, 0.9604], ["O", 0.9871, 0.6032, 0.8014], ["O", 0.502, 0.0005, 0.6508], ["Ga", 0.4146, 0.0972, 0.9354], ["Sc", 0.1981, 0.1482, 0.8939], ["Sc", 0.3097, 0.9935, 0.6733], ["Ga", 0.6652, 0.0497, 0.8709], ["Ga", 0.9798, 0.3192, 0.6661], ["Sc", 0.0788, 0.9547, 0.8281], ["O", 0.3256, 0.9985, 0.7464], ["O", 0.3231, 0.7717, 0.9052], ["Ga", 0.2618, 0.5983, 0.8829], ["Sc", 0.0236, 0.3427, 0.9392], ["O", 0.3891, 0.5652, 0.8621], ["O", 0.3553, 0.8633, 0.6943], ["Sc", 0.1802, 0.8233, 0.8839], ["O", 0.5741, 0.2525, 0.9252], ["O", 0.5652, 0.7359, 0.8094], ["O", 0.513, 0.3385, 0.7478], ["O", 0.1223, 0.3016, 0.6441], ["Ga", 0.5005, 0.8391, 0.6716], ["Ga", 0.4802, 0.1696, 0.7342], ["O", 0.7246, 0.9671, 0.7672], ["Ga", 0.4476, 0.7731, 0.789], ["O", 0.1834, 0.3116, 0.801], ["O", 0.8375, 0.7539, 0.7938], ["Sc", 0.3083, 0.3571, 0.8379]]}, "structure_after_r2scan": {"lattice_angstrom": [[9.567, 5.524, 0.0], [-9.567, 5.524, 0.0], [0.0, 0.0, 46.118]], "sites_fractional": [["Ga", 0.9968, 0.4977, 0.6066], ["Ga", 0.1636, 0.8304, 0.6099], ["Ga", 0.0035, 0.0002, 0.608], ["Ga", 0.1627, 0.3327, 0.6058], ["Ga", 0.3368, 0.6708, 0.6096], ["Ga", 0.3319, 0.1661, 0.6073], ["Ga", 0.4979, 0.4959, 0.6086], ["Ga", 0.6647, 0.8322, 0.6075], ["Ga", 0.5024, 0.0017, 0.61], ["Ga", 0.6647, 0.3337, 0.6099], ["Ga", 0.8328, 0.6655, 0.6087], ["Ga", 0.8315, 0.1673, 0.6082], ["N", 0.1672, 0.6665, 0.5952], ["N", 0.3322, 0.9972, 0.5957], ["N", 0.1668, 0.1662, 0.5933], ["N", 0.3336, 0.5022, 0.5952], ["N", 0.5005, 0.8359, 0.5944], ["N", 0.4989, 0.3313, 0.5942], ["N", 0.6655, 0.6649, 0.5948], ["N", 0.8345, 0.0002, 0.5951], ["N", 0.6654, 0.1678, 0.595], ["N", 0.8302, 0.4993, 0.5944], ["N", 0.9995, 0.8316, 0.5948], ["N", 0.9953, 0.3318, 0.5929], ["Ga", 0.1672, 0.6671, 0.5526], ["Ga", 0.3334, 0.9992, 0.5528], ["Ga", 0.1667, 0.1663, 0.5516], ["Ga", 0.334, 0.5011, 0.5525], ["Ga", 0.4998, 0.834, 0.5523], ["Ga", 0.5003, 0.3332, 0.5522], ["Ga", 0.6667, 0.6663, 0.5524], ["Ga", 0.8338, 0.0004, 0.5524], ["Ga", 0.6662, 0.167, 0.5526], ["Ga", 0.8323, 0.4997, 0.5522], ["Ga", 0.0001, 0.8328, 0.5524], ["Ga", 0.9989, 0.3329, 0.5514], ["N", 0.0, 0.5, 0.5382], ["N", 0.1667, 0.8333, 0.5382], ["N", 0.0, 0.0, 0.5382], ["N", 0.1667, 0.3333, 0.5382], ["N", 0.3333, 0.6667, 0.5382], ["N", 0.3333, 0.1667, 0.5382], ["N", 0.5, 0.5, 0.5382], ["N", 0.6667, 0.8333, 0.5382], ["N", 0.5, 0.0, 0.5382], ["N", 0.6667, 0.3333, 0.5382], ["N", 0.8333, 0.6667, 0.5382], ["N", 0.8333, 0.1667, 0.5382], ["Ga", 0.0, 0.5, 0.4958], ["Ga", 0.1667, 0.8333, 0.4958], ["Ga", 0.0, 0.0, 0.4958], ["Ga", 0.1667, 0.3333, 0.4958], ["Ga", 0.3333, 0.6667, 0.4958], ["Ga", 0.3333, 0.1667, 0.4958], ["Ga", 0.5, 0.5, 0.4958], ["Ga", 0.6667, 0.8333, 0.4958], ["Ga", 0.5, 0.0, 0.4958], ["Ga", 0.6667, 0.3333, 0.4958], ["Ga", 0.8333, 0.6667, 0.4958], ["Ga", 0.8333, 0.1667, 0.4958], ["N", 0.1667, 0.6667, 0.4819], ["N", 0.3333, 1.0, 0.4819], ["N", 0.1667, 0.1667, 0.4819], ["N", 0.3333, 0.5, 0.4819], ["N", 0.5, 0.8333, 0.4819], ["N", 0.5, 0.3333, 0.4819], ["N", 0.6667, 0.6667, 0.4819], ["N", 0.8333, 1.0, 0.4819], ["N", 0.6667, 0.1667, 0.4819], ["N", 0.8333, 0.5, 0.4819], ["N", 0.0, 0.8333, 0.4819], ["N", 1.0, 0.3333, 0.4819], ["Ga", 0.1667, 0.6667, 0.4394], ["Ga", 0.3333, 1.0, 0.4394], ["Ga", 0.1667, 0.1667, 0.4394], ["Ga", 0.3333, 0.5, 0.4394], ["Ga", 0.5, 0.8333, 0.4394], ["Ga", 0.5, 0.3333, 0.4394], ["Ga", 0.6667, 0.6667, 0.4394], ["Ga", 0.8333, 1.0, 0.4394], ["Ga", 0.6667, 0.1667, 0.4394], ["Ga", 0.8333, 0.5, 0.4394], ["Ga", 0.0, 0.8333, 0.4394], ["Ga", 1.0, 0.3333, 0.4394], ["N", 0.0, 0.5, 0.4256], ["N", 0.1667, 0.8333, 0.4256], ["N", 0.0, 0.0, 0.4256], ["N", 0.1667, 0.3333, 0.4256], ["N", 0.3333, 0.6667, 0.4256], ["N", 0.3333, 0.1667, 0.4256], ["N", 0.5, 0.5, 0.4256], ["N", 0.6667, 0.8333, 0.4256], ["N", 0.5, 0.0, 0.4256], ["N", 0.6667, 0.3333, 0.4256], ["N", 0.8333, 0.6667, 0.4256], ["N", 0.8333, 0.1667, 0.4256], ["Ga", 0.0, 0.5, 0.3831], ["Ga", 0.1667, 0.8333, 0.3831], ["Ga", 0.0, 0.0, 0.3831], ["Ga", 0.1667, 0.3333, 0.3831], ["Ga", 0.3333, 0.6667, 0.3831], ["Ga", 0.3333, 0.1667, 0.3831], ["Ga", 0.5, 0.5, 0.3831], ["Ga", 0.6667, 0.8333, 0.3831], ["Ga", 0.5, 0.0, 0.3831], ["Ga", 0.6667, 0.3333, 0.3831], ["Ga", 0.8333, 0.6667, 0.3831], ["Ga", 0.8333, 0.1667, 0.3831], ["N", 0.1667, 0.6667, 0.3692], ["N", 0.3333, 1.0, 0.3692], ["N", 0.1667, 0.1667, 0.3692], ["N", 0.3333, 0.5, 0.3692], ["N", 0.5, 0.8333, 0.3692], ["N", 0.5, 0.3333, 0.3692], ["N", 0.6667, 0.6667, 0.3692], ["N", 0.8333, 1.0, 0.3692], ["N", 0.6667, 0.1667, 0.3692], ["N", 0.8333, 0.5, 0.3692], ["N", 0.0, 0.8333, 0.3692], ["N", 1.0, 0.3333, 0.3692], ["H", 0.3333, 1.0, 0.3471], ["H", 0.1667, 0.1667, 0.3471], ["H", 0.3333, 0.5, 0.3471], ["H", 0.5, 0.8333, 0.3471], ["H", 0.6667, 0.6667, 0.3471], ["H", 0.6667, 0.1667, 0.3471], ["H", 0.8333, 0.5, 0.3471], ["H", 0.0, 0.8333, 0.3471], ["H", 1.0, 0.3333, 0.3471], ["Ga", 0.0057, 0.5033, 0.0001], ["Ga", 0.1651, 0.8302, 0.0008], ["Ga", 0.0007, 0.9966, 0.9981], ["Ga", 0.1695, 0.3346, 0.0008], ["Ga", 0.334, 0.6693, 0.9985], ["Ga", 0.3311, 0.1653, 0.0], ["Ga", 0.5042, 0.5053, 0.0014], ["Ga", 0.6684, 0.8374, 1.0], ["Ga", 0.4944, 0.9969, 0.996], ["Ga", 0.667, 0.3329, 0.0054], ["Ga", 0.8321, 0.6678, 0.0006], ["Ga", 0.8399, 0.1664, 0.9986], ["N", 0.1692, 0.667, 0.015], ["N", 0.3337, 0.0006, 0.0132], ["N", 0.1654, 0.1646, 0.0137], ["N", 0.3363, 0.5037, 0.014], ["N", 0.5016, 0.8376, 0.013], ["N", 0.5004, 0.3339, 0.0143], ["N", 0.6681, 0.6707, 0.0146], ["N", 0.8363, 0.0003, 0.0137], ["N", 0.667, 0.164, 0.0115], ["N", 0.8347, 0.5003, 0.0135], ["N", 0.9991, 0.8318, 0.0145], ["N", 0.0017, 0.3343, 0.014], ["Ga", 0.1677, 0.6669, 0.0564], ["Ga", 0.3337, 0.9998, 0.0556], ["Ga", 0.1656, 0.1657, 0.0559], ["Ga", 0.3333, 0.5012, 0.0561], ["Ga", 0.4999, 0.8338, 0.0554], ["Ga", 0.4986, 0.3333, 0.057], ["Ga", 0.6671, 0.668, 0.0565], ["Ga", 0.8343, 0.9998, 0.0557], ["Ga", 0.6664, 0.1638, 0.0557], ["Ga", 0.8353, 0.5017, 0.0566], ["Ga", 0.0003, 0.834, 0.0562], ["Ga", 0.0003, 0.3333, 0.056], ["N", 0.0, 0.5, 0.0702], ["N", 0.1667, 0.8333, 0.0702], ["N", 0.0, 0.0, 0.0702], ["N", 0.1667, 0.3333, 0.0702], ["N", 0.3333, 0.6667, 0.0702], ["N", 0.3333, 0.1667, 0.0702], ["N", 0.5, 0.5, 0.0702], ["N", 0.6667, 0.8333, 0.0702], ["N", 0.5, 0.0, 0.0702], ["N", 0.6667, 0.3333, 0.0702], ["N", 0.8333, 0.6667, 0.0702], ["N", 0.8333, 0.1667, 0.0702], ["Ga", 0.0, 0.5, 0.1126], ["Ga", 0.1667, 0.8333, 0.1126], ["Ga", 0.0, 0.0, 0.1126], ["Ga", 0.1667, 0.3333, 0.1126], ["Ga", 0.3333, 0.6667, 0.1126], ["Ga", 0.3333, 0.1667, 0.1126], ["Ga", 0.5, 0.5, 0.1126], ["Ga", 0.6667, 0.8333, 0.1126], ["Ga", 0.5, 0.0, 0.1126], ["Ga", 0.6667, 0.3333, 0.1126], ["Ga", 0.8333, 0.6667, 0.1126], ["Ga", 0.8333, 0.1667, 0.1126], ["N", 0.1667, 0.6667, 0.1265], ["N", 0.3333, 1.0, 0.1265], ["N", 0.1667, 0.1667, 0.1265], ["N", 0.3333, 0.5, 0.1265], ["N", 0.5, 0.8333, 0.1265], ["N", 0.5, 0.3333, 0.1265], ["N", 0.6667, 0.6667, 0.1265], ["N", 0.8333, 1.0, 0.1265], ["N", 0.6667, 0.1667, 0.1265], ["N", 0.8333, 0.5, 0.1265], ["N", 0.0, 0.8333, 0.1265], ["N", 1.0, 0.3333, 0.1265], ["Ga", 0.1667, 0.6667, 0.1689], ["Ga", 0.3333, 1.0, 0.1689], ["Ga", 0.1667, 0.1667, 0.1689], ["Ga", 0.3333, 0.5, 0.1689], ["Ga", 0.5, 0.8333, 0.1689], ["Ga", 0.5, 0.3333, 0.1689], ["Ga", 0.6667, 0.6667, 0.1689], ["Ga", 0.8333, 1.0, 0.1689], ["Ga", 0.6667, 0.1667, 0.1689], ["Ga", 0.8333, 0.5, 0.1689], ["Ga", 0.0, 0.8333, 0.1689], ["Ga", 1.0, 0.3333, 0.1689], ["N", 0.0, 0.5, 0.1828], ["N", 0.1667, 0.8333, 0.1828], ["N", 0.0, 0.0, 0.1828], ["N", 0.1667, 0.3333, 0.1828], ["N", 0.3333, 0.6667, 0.1828], ["N", 0.3333, 0.1667, 0.1828], ["N", 0.5, 0.5, 0.1828], ["N", 0.6667, 0.8333, 0.1828], ["N", 0.5, 0.0, 0.1828], ["N", 0.6667, 0.3333, 0.1828], ["N", 0.8333, 0.6667, 0.1828], ["N", 0.8333, 0.1667, 0.1828], ["Ga", 0.0, 0.5, 0.2253], ["Ga", 0.1667, 0.8333, 0.2253], ["Ga", 0.0, 0.0, 0.2253], ["Ga", 0.1667, 0.3333, 0.2253], ["Ga", 0.3333, 0.6667, 0.2253], ["Ga", 0.3333, 0.1667, 0.2253], ["Ga", 0.5, 0.5, 0.2253], ["Ga", 0.6667, 0.8333, 0.2253], ["Ga", 0.5, 0.0, 0.2253], ["Ga", 0.6667, 0.3333, 0.2253], ["Ga", 0.8333, 0.6667, 0.2253], ["Ga", 0.8333, 0.1667, 0.2253], ["N", 0.1667, 0.6667, 0.2391], ["N", 0.3333, 1.0, 0.2391], ["N", 0.1667, 0.1667, 0.2391], ["N", 0.3333, 0.5, 0.2391], ["N", 0.5, 0.8333, 0.2391], ["N", 0.5, 0.3333, 0.2391], ["N", 0.6667, 0.6667, 0.2391], ["N", 0.8333, 1.0, 0.2391], ["N", 0.6667, 0.1667, 0.2391], ["N", 0.8333, 0.5, 0.2391], ["N", 0.0, 0.8333, 0.2391], ["N", 1.0, 0.3333, 0.2391], ["H", 0.3333, 1.0, 0.2613], ["H", 0.1667, 0.1667, 0.2613], ["H", 0.3333, 0.5, 0.2613], ["H", 0.5, 0.8333, 0.2613], ["H", 0.6667, 0.6667, 0.2613], ["H", 0.6667, 0.1667, 0.2613], ["H", 0.8333, 0.5, 0.2613], ["H", 0.0, 0.8333, 0.2613], ["H", 1.0, 0.3333, 0.2613], ["O", 0.6778, 0.687, 0.8548], ["O", 0.8862, 0.3217, 0.9047], ["O", 0.2247, 0.8888, 0.8259], ["O", 0.2757, 0.0269, 0.9066], ["O", 0.2338, 0.6528, 0.7149], ["O", 0.6831, 0.9814, 0.6951], ["O", 0.0219, 0.1613, 0.9086], ["Ga", 0.8358, 0.4269, 0.7959], ["Ga", 0.1569, 0.6958, 0.8222], ["O", 0.058, 0.4028, 0.7493], ["Ga", 0.6702, 0.6797, 0.9413], ["O", 0.9892, 0.9657, 0.9586], ["Ga", 0.1683, 0.6659, 0.9387], ["O", 0.1613, 0.6591, 0.8601], ["O", 0.7123, 0.4652, 0.8169], ["O", 0.8254, 0.1631, 0.649], ["Ga", 0.9894, 0.8074, 0.6772], ["O", 0.2594, 0.6395, 0.7987], ["O", 0.6255, 0.1387, 0.7347], ["Sc", 0.5246, 0.5067, 0.8859], ["Ga", 0.8314, 0.7224, 0.8804], ["Ga", 0.2976, 0.8297, 0.7332], ["Ga", 0.8163, 0.4848, 0.6712], ["Ga", 0.14, 0.453, 0.7848], ["O", 0.0169, 0.0003, 0.6485], ["Sc", 0.0109, 0.5279, 0.7271], ["O", 0.6304, 0.2058, 0.8641], ["Sc", 0.6604, 0.1553, 0.6882], ["O", 0.1914, 0.3436, 0.9612], ["O", 0.8383, 0.5277, 0.7553], ["O", 0.8275, 0.8233, 0.6914], ["O", 0.3462, 0.6999, 0.6496], ["O", 0.5247, 0.7068, 0.6975], ["O", 0.1552, 0.8236, 0.6508], ["Ga", 0.5488, 0.749, 0.849], ["Sc", 0.5003, 0.8307, 0.9299], ["Ga", 0.3537, 0.3586, 0.9465], ["Sc", 0.7171, 0.8473, 0.7289], ["Ga", 0.1178, 0.9987, 0.74], ["O", 0.3217, 0.167, 0.6478], ["O", 0.8421, 0.8154, 0.9152], ["O", 0.3484, 0.3442, 0.9074], ["Sc", 0.1575, 0.3182, 0.7208], ["O", 0.3829, 0.1814, 0.8006], ["O", 0.9696, 0.3701, 0.8061], ["Ga", 0.6448, 0.0849, 0.772], ["Ga", 0.9709, 0.2541, 0.8809], ["O", 0.5168, 0.5078, 0.9613], ["Ga", 0.676, 0.5133, 0.7369], ["O", 0.1653, 0.5095, 0.914], ["O", 0.0238, 0.5043, 0.9608], ["O", 0.6545, 0.6616, 0.7467], ["O", 0.5101, 0.4898, 0.6483], ["Ga", 0.9839, 0.8018, 0.9419], ["Sc", 0.6521, 0.6574, 0.6717], ["Ga", 0.4753, 0.3364, 0.6733], ["O", 0.6607, 0.4942, 0.6956], ["O", 0.3047, 0.3091, 0.6907], ["O", 0.138, 0.8038, 0.962], ["O", 0.4722, 0.3599, 0.8554], ["Sc", 0.8483, 0.0072, 0.9323], ["O", 0.4566, 0.464, 0.8044], ["O", 0.5262, 0.8929, 0.8567], ["O", 0.978, 0.6357, 0.6914], ["Sc", 0.7185, 0.3465, 0.8973], ["O", 0.6586, 0.8293, 0.6477], ["Ga", 0.3882, 0.6292, 0.7259], ["O", 0.1054, 0.4449, 0.6921], ["O", 0.7236, 0.5371, 0.8935], ["O", 0.1168, 0.9333, 0.7807], ["Sc", 0.1663, 0.6367, 0.6724], ["O", 0.5429, 0.6671, 0.9134], ["Ga", 0.1621, 0.1837, 0.666], ["O", 0.4678, 0.9604, 0.791], ["O", 0.6691, 0.8383, 0.9593], ["Sc", 0.3522, 0.3282, 0.7725], ["Sc", 0.6552, 0.6123, 0.8098], ["Ga", 0.9904, 0.2272, 0.8234], ["O", 0.4741, 0.9917, 0.9558], ["O", 0.1144, 0.3384, 0.8548], ["O", 0.1388, 0.9525, 0.7001], ["O", 0.1925, 0.1857, 0.7458], ["O", 0.8311, 0.3435, 0.6935], ["O", 0.1062, 0.7293, 0.7472], ["Ga", 0.9778, 0.7298, 0.7745], ["Sc", 0.5572, 0.2728, 0.8282], ["O", 0.8446, 0.1365, 0.8537], ["Sc", 0.8456, 0.0008, 0.6705], ["O", 0.6809, 0.9916, 0.9083], ["O", 0.4398, 0.7858, 0.7492], ["O", 0.9225, 0.9293, 0.7443], ["O", 0.988, 0.4852, 0.6465], ["Ga", 0.8641, 0.9401, 0.7817], ["O", 0.6596, 0.3415, 0.6499], ["O", 0.3271, 0.4671, 0.7446], ["O", 0.1896, 0.1378, 0.8517], ["O", 0.6879, 0.2375, 0.7947], ["O", 0.0034, 0.8349, 0.8634], ["O", 0.3349, 0.696, 0.9595], ["O", 0.4805, 0.185, 0.6934], ["O", 0.0082, 0.1647, 0.6916], ["O", 0.8147, 0.6642, 0.9607], ["Ga", 0.3142, 0.9969, 0.791], ["O", 0.046, 0.7179, 0.9136], ["O", 0.9638, 0.0544, 0.8114], ["O", 0.8755, 0.1659, 0.9599], ["O", 0.8336, 0.6618, 0.6495], ["O", 0.3437, 0.1896, 0.9602], ["O", 0.9907, 0.6183, 0.8032], ["O", 0.5061, 0.0045, 0.6505], ["Ga", 0.4192, 0.1038, 0.9351], ["Sc", 0.2007, 0.1541, 0.8938], ["Sc", 0.318, 0.9992, 0.6732], ["Ga", 0.6651, 0.057, 0.8707], ["Ga", 0.9791, 0.319, 0.667], ["Sc", 0.0781, 0.9656, 0.8282], ["O", 0.3276, 0.0105, 0.7468], ["O", 0.3241, 0.7786, 0.9057], ["Ga", 0.2642, 0.6061, 0.8828], ["Sc", 0.0259, 0.3481, 0.9386], ["O", 0.3905, 0.5732, 0.8617], ["O", 0.3848, 0.8939, 0.6963], ["Sc", 0.1821, 0.8322, 0.8837], ["O", 0.5802, 0.2596, 0.926], ["O", 0.5689, 0.7499, 0.8089], ["O", 0.5207, 0.3457, 0.7485], ["O", 0.1234, 0.3032, 0.6441], ["Ga", 0.5071, 0.8457, 0.6722], ["Ga", 0.4827, 0.1774, 0.7341], ["O", 0.7256, 0.9726, 0.7664], ["Ga", 0.4461, 0.781, 0.7891], ["O", 0.1837, 0.3242, 0.8], ["O", 0.8504, 0.7716, 0.7953], ["Sc", 0.3066, 0.3649, 0.837]]}, "definitions": "The barrier for holes is the channel's valence edge less the insulator's, and that for electrons is the insulator's conduction edge less the channel's. By our own rule, the glass's valence edge passes over one filled level for every 20 anions, which in oxides usually puts it 0.2 to 0.7 eV under the highest, and with nitrogen can put it further. Its conduction edge passes over up to as many empty levels that are spread over fewer than ten atoms.", "run_times": ["r²SCAN and HSE06 on the channel's crystal (4 atoms): 11 s on 16 vCPUs (Intel Xeon).", "melt, quench and vibrations of the glass with PET-MAD, 6 runs (120 atoms): 2,672 to 3,173 s each on 4 vCPUs (AMD EPYC).", "r²SCAN relaxation of the glass in the DFT code, 6 runs (120 atoms): 121 to 399 s each on 16 vCPUs (AMD EPYC, Intel Xeon).", "levels of the glass in the DFT code, once with HSE06 and twice with dielectric-dependent PBE0, 6 runs (120 atoms): 369 to 924 s each on 16 vCPUs (AMD EPYC, Intel Xeon).", "melt and quench of the insulator on the channel with PET-MAD, 10 runs (302 atoms): 1,100 to 2,052 s each on 16 vCPUs (AMD EPYC, Intel Xeon).", "r²SCAN relaxation of the stack in the DFT code, 10 runs (392 atoms): 289 to 1,591 s each on 16 vCPUs (AMD EPYC, Intel Xeon)."]}